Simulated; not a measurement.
{"formula": "Zn2SnSiAs4", "space_group": "I-4", "property": "point defect", "of": {"defect": "Sb on Sn's site"}, "method": {"name": "r²SCAN supercell at one k-point, searched from several starting structures in PBEsol, corrected for its size, and set against HSE06's band edges", "program": "VASP 6.6.1, with our DFT code for the band edges and the permittivity, and pydefect 0.10.1 for the correction", "known_error": "Twenty donors' levels were 0.15 eV from measured ones on average, but the seven deeper than 0.1 eV were 0.4 off and the worst 1.4; formation energies were 0.5 eV off for Schottky and Frenkel pairs, nearly all in halides, and a like calculation of neutral oxygen vacancies was 0.8 eV off."}, "notes": ["Charges from +1 to −1 were calculated, in a supercell of 48 atoms whose images lie 10.7 Å apart. There, at one mean-value k-point, away from Γ, VASP relaxed eleven defect structures with PBEsol, and then, with r²SCAN, the best at each charge that the defect held. A relaxation stops, often at its first step in the second functional, once it is predicted to gain under 4 meV more in the first or 8 meV in the second, and that gain is counted. One that runs out of steps may have up to 50 meV left. The size correction (after Kumagai and Oba) uses a static permittivity of 14.0 to 14.2 by axis.", "Only the nearest neighbours are listed, so longer bonds may be left out."], "caution": "Some of these results are doubtful; see the notes after them.", "values": {"host_band_gap_eV": 1.36, "stable_charges": [1, 0], "transition_levels": [{"charges": "+1/0", "above_valence_band_eV": 1.05, "below_conduction_band_eV": 0.31}], "formation_energy_with_fermi_level_at_valence_band_top_eV": {"+1": -0.02, "0": 1.03, "-1": 2.43}, "formation_energy_with_fermi_level_in_mid_gap_eV": 0.66, "growth_for_these_energies": {"favours_the_defect": "most", "chemical_potentials_from_elements_at_0_K_eV": {"Sb": 0.0, "Sn": -0.37}, "in_equilibrium_with": ["the phases into which the crystal would decompose, in its place", "elemental Sb", "solid ZnSnAs₂ from the Materials Project", "solid ZnAs₂ from the Materials Project"]}, "unpaired_electrons": {"+1": 0, "0": 1}, "capture_of_a_carrier": {"charge_before": 0, "captures": "hole", "zero_phonon_line_eV": 1.05, "relaxation_energy_eV": 0.17, "mean_phonon_energy_meV": 26, "huang_rhys_factor": 6.6, "classical_barrier_to_nonradiative_capture_eV": 1.14, "emission_peak_if_radiative_eV": 0.88, "emission_width_at_300_K_eV": 0.23}}, "structure": {"cell": {"a": 5.733, "c": 11.356}, "sites": [["Zn", "2a", 0, 0, 0], ["Zn", "2c", 0, 0.5, 0.25], ["Sn", "2b", 0, 0, 0.5], ["Si", "2d", 0, 0.5, 0.75], ["As", "8g", 0.2297, 0.2454, 0.8672]], "relaxed_in": "r²SCAN", "starting_structure": "a calculated one from the Open Quantum Materials Database"}, "ground_state": {"method": "r²SCAN", "program": "our DFT code", "energy_above_hull_meV_per_atom": 7, "magnetic_order": "none"}, "notes_on_the_results": {"notes": ["Aligned by the mean electrostatic potential, HSE06's valence-band top lies 0.20 eV below r²SCAN's, and its conduction-band bottom 0.19 eV above r²SCAN's, whose gap is 0.97 eV with the supercell's settings. These values leave out spin–orbit coupling, which narrows the ground state's gap by 0.10 eV. Unless it is said below, a deep level stays put while those edges move, so its depth changes by that edge's shift.", "No negative state was found to be stable in the gap (though the crossing (0/−1) lies only 0.04 eV inside the conduction band).", "At a charge of +1, it has 4 As at 2.63 Å, where Sn had 4 As at 2.61 Å. At a charge of 0, with one unpaired electron and 77% of the atoms' spin on four As and one Sb, it has 4 As at 2.68 to 2.71 Å, where Sn had 4 As at 2.61 Å.", "These energies put the crystal 7 meV per atom above its competing phases of other formulas, which is within the functional's error, so it is taken as level with them, which narrows the chemical potentials' range or fixes them.", "At a charge of 0 the defect can capture a hole from the valence-band top, which frees 1.05 eV. The atoms then move, by 2.3 amu^½ Å in mass-weighted distance, and give 0.17 eV to phonons, so the emission peaks at 0.88 eV. Of that relaxation, 0.02 eV is the correction for the cell's size, mostly for the ions' polarisation beyond it. The motion and its forces are only those within the cell. By the forces that set off that motion, the phonons' mean energy is 26 meV, and so the Huang–Rhys factor is 6.6. That makes the band 0.16 eV wide at half its height in the cold, and 0.23 eV at 300 K. The two states' parabolas cross 1.1 eV up, which is the classical barrier to capture without light. Any error in HSE06's gap passes into these energies. Stiff modes rule the phonons' mean energy, so the Huang–Rhys factor is a lower bound. In our tests in GaN, this method's emission peaks were 0.15 to 0.9 eV too low.", "These further numbers aren't settled. At a charge of 0 the search for a trapped electron found one that is bound by 0.28 eV, but only 18% of it lies on its leading atom. The distortion that traps the electron costs 0.17 eV, so that its light would peak at 0.91 eV.", "With the Fermi level less than 0.02 eV above the valence-band top its energy is below zero, so it would form until it had pushed the Fermi level back.", "The remaining notes are on the crystal's structure and ground state.", "At its size, the gap in r²SCAN is typically 20 to 40% too narrow, by our tests, and can be under half the real one."]}, "run_times": {"this_property": ["Our DFT code, r²SCAN single point (8 atoms, 4×4×4 k-mesh): 9 s on 4 vCPUs (AMD EPYC).", "Our DFT code, HSE06 single point with band energies (8 atoms, 75 k-points, bands at 3 k-points): 60 s on 16 vCPUs (AMD EPYC).", "Our DFT code, r²SCAN single point with band energies (8 atoms, 5×5×5 k-mesh, bands at 4 k-points): 12 s on 4 vCPUs (AMD EPYC).", "Our DFT code, r²SCAN DFPT Γ-point phonons, permittivity and Born charges with their ground state (8 atoms, 128 k-points, further k-points of its own for the field's response): 63 s on 16 vCPUs (AMD EPYC).", "pydefect, finite-size charge corrections, 18 runs: 2 to 3 s each on 4 vCPUs (AMD EPYC), summing to 37 s.", "Its runs, timed or not, include those on the perfect crystal, and any on an element, but not those behind its hull of competing phases."]}}